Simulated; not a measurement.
{"formula": "GdHS", "space_group": "P-6m2", "property": "relaxed structure and formation energy", "method": {"name": "r²SCAN", "program": "dft", "known_error": "On compounds other than oxides and halides in our tests, it missed measured formation enthalpies by 0.06 eV per atom and volumes by 1.6% on average. Its competing phases and elements may have used any of our builds. Put on one zero, their energies agreed within 0.13 meV per atom in nine of ten, but about one magnetic run in fifty ended in another state."}, "notes": ["A learned potential took the relaxation's first steps, and DFT finished it. No distortion of lower symmetry was looked for, except any that an order of spins or orbitals brings, so the crystal may be unstable against one.", "The hull is built from a list of measured and predicted phases of these elements, in the same method. Most of those were relaxed by a learned potential and then loosely by DFT, which in a few left the potential's cell as it was.", "The formation energy leaves out zero-point energy, which matters with so much hydrogen.", "Our list of phases has no other structure of this formula, so none was compared.", "Its gap is called direct or indirect in the zone of the magnetic cell, which is twice as large as the crystal's primitive cell and folds its bands.", "The gap in r²SCAN is typically 20 to 30% too narrow, by our tests.", "r²SCAN can choose the wrong magnetic order, or give one to a crystal that really has none."], "structure": {"cell": {"a": 3.792, "c": 3.784}, "sites": [["Gd", "1a", 0, 0, 0], ["H", "1c", "1/3", "2/3", 0], ["S", "1f", "2/3", "1/3", 0.5]], "relaxed_in": "r²SCAN", "before_relaxation": {"source": "a calculated one from the Open Quantum Materials Database", "space_group": "P-6m2", "cell": {"a": 3.782, "c": 3.761}, "sites": [["Gd", "1a", 0, 0, 0], ["H", "1c", "1/3", "2/3", 0], ["S", "1f", "2/3", "1/3", 0.5]]}}, "values": {"formation_energy_eV_per_atom": -1.741, "energy_above_hull_meV_per_atom": 0, "cohesive_energy_eV_per_atom": 4.84, "band_gap_eV": 2.06, "gap_is_direct": false, "least_direct_gap_eV": 2.77, "density_g_per_cm3": 6.71, "volume_Å3_per_atom": 15.7, "magnetic_order": "antiferromagnetic", "kind_of_order_is_decided_in_this_method": true, "net_moment_μB_per_formula_unit": 0.0, "dimensions_of_bonding": 3, "is_polar": false, "nearest_neighbours_Å": {"Gd–H": 2.19, "Gd–S": 2.89}, "neighbours": {"Gd": "3 H at 2.19 Å and 6 S at 2.89 Å", "H": "3 Gd at 2.19 Å", "S": "6 Gd at 2.89 Å"}, "shortest_distances_of_other_pairs_Å": {"Gd–Gd": 3.78}, "lowest_mixture_of_other_formulas": [{"formula": "Gd2H4S", "space_group": "R-3m", "share_of_atoms": 0.583, "formation_energy_eV_per_atom": -1.154, "structure_is_by_analogy": true}, {"formula": "Gd2S3", "space_group": "Pnma", "share_of_atoms": 0.417, "formation_energy_eV_per_atom": -2.356, "structure_is_from": "the Materials Project"}], "energy_above_that_mixture_meV_per_atom": -86}, "notes_on_the_results": {"notes": ["Through its 3 H and 6 S, Gd shares faces with 8 Gd, and corners with 12 Gd.", "The formation energy is relative to ferromagnetic hcp Gd, H₂ molecules and orthorhombic S₈.", "The relaxed crystal is itself among the listed phases, one built by analogy with a form of GdHSe."]}, "run_times": {"relaxation_and_ground_state": ["The learned potential PET-OMat, first guess at the structure, which DFT may not use (3 atoms): 8 s on 4 vCPUs (Intel Xeon).", "r²SCAN single point, 10 runs (spin-polarised): from 7 s (3 atoms, 6×6×6 k-mesh, light settings) to 19 s (12 atoms, 72 k-points, light settings) on 4 vCPUs (Intel Xeon), summing to 1.8 min.", "r²SCAN relaxation (3 atoms, 6×6×6 k-mesh, spin-polarised, 5 steps): 12 s on 4 vCPUs (Intel Xeon).", "r²SCAN single point with band energies (6 atoms, 500 k-points, bands at 107 k-points, spin-polarised): 6 s on 16 vCPUs (AMD EPYC).", "r²SCAN single point with band energies (6 atoms, 500 k-points, bands at 8 k-points, spin-polarised): 18 s on 4 vCPUs (Intel Xeon).", "Together these used 11 vCPU-minutes."]}}